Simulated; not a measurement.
{"formula": "C24H34Cl4N2O4Ti", "space_group": "P-1", "property": "effective masses", "method": {"name": "r²SCAN+rVV10 without spin–orbit coupling or phonons, as the bare bands' conductivity masses, averaged over each edge's carriers at 300 K", "program": "The DFT code and BoltzTraP2 26.3.1"}, "notes": ["A carrier's mass is the harmonic mean over directions.", "The distance to the next band is the least at one k-point, among the states within 0.1 eV of the edge.", "A density-of-states mass gives the effective density of states at 300 K, and can lie under the conductivity mass where a band isn't parabolic.", "Values are capped at 50 mₑ. A heavier mass is only rough, and the interpolation's noise can make it far too light.", "Coordinates of k are in the reciprocal axes of the conventional cell.", "The remaining notes are on the crystal's structure and ground state.", "In a crystal of molecules, the gap in r²SCAN+rVV10 was typically 35 to 45% narrower than by G₀W₀ in our tests."], "values": {"electron_mass_mₑ": 5.9, "electron_masses_by_direction_mₑ": {"at 4° from b": 2.4, "at 26° from the normal to the bc plane": 13, "at 2° from the normal to the ab plane": "over 50"}, "electron_density_of_states_mass_mₑ": 5.6, "effective_density_of_conduction_states_at_300_K_per_cm3": 3.3e+20, "conduction_bottom_at": "zone-boundary point k = (0.5, 0, 0)", "distance_to_the_next_conduction_band_eV": 0.0, "hole_mass_mₑ": 11, "hole_masses_by_direction_mₑ": {"at 3° from b": 4.5, "at 18° from the normal to the bc plane": 27, "at 6° from the normal to the ab plane": "over 50"}, "hole_density_of_states_mass_mₑ": 9.2, "effective_density_of_valence_states_at_300_K_per_cm3": 7e+20, "valence_top_at": "zone-boundary point k = (0.5, 0.5, 0.5)", "distance_to_the_next_valence_band_eV": 0.06}, "structure": {"cell": {"a": 8.367, "b": 9.444, "c": 10.092, "alpha": 85.93, "beta": 66.63, "gamma": 66.55}, "sites": [["N", "2i", 0.2226, 0.2072, 0.1771], ["H", "2i", 0.0399, 0.2527, 0.7506], ["H", "2i", 0.0533, 0.0758, 0.39], ["H", "2i", 0.1386, 0.105, 0.5173], ["H", "2i", 0.1227, 0.4632, 0.6209], ["H", "2i", 0.1629, 0.1443, 0.1499], ["H", "2i", 0.2097, 0.7503, 0.3253], ["H", "2i", 0.2169, 0.3976, 0.3727], ["H", "2i", 0.267, 0.7764, 0.4723], ["H", "2i", 0.2698, 0.5966, 0.7074], ["H", "2i", 0.3222, 0.3761, 0.1201], ["H", "2i", 0.3337, 0.586, 0.3978], ["H", "2i", 0.3314, 0.5209, 0.9282], ["H", "2i", 0.3593, 0.2466, 0.443], ["H", "2i", 0.3907, 0.9194, 0.23], ["H", "2i", 0.4614, 0.2808, 0.2616], ["H", "2i", 0.4431, 0.9931, 0.8275], ["H", "2i", 0.4719, 0.9631, 0.3539], ["Ti", "1a", 0, 0, 0], ["C", "2i", 0.0977, 0.1544, 0.4278], ["C", "2i", 0.1056, 0.3105, 0.7875], ["C", "2i", 0.1388, 0.2664, 0.9129], ["C", "2i", 0.1543, 0.4269, 0.7151], ["C", "2i", 0.2242, 0.704, 0.4247], ["C", "2i", 0.2228, 0.3434, 0.9636], ["C", "2i", 0.238, 0.5027, 0.7633], ["C", "2i", 0.2586, 0.3096, 0.0915], ["C", "2i", 0.2714, 0.4608, 0.8866], ["C", "2i", 0.2715, 0.1643, 0.3046], ["C", "2i", 0.3303, 0.2811, 0.3467], ["C", "2i", 0.4329, 0.0023, 0.2624], ["O", "2i", 0.0525, 0.6968, 0.5258], ["O", "2i", 0.0944, 0.1568, 0.9843], ["Cl", "2i", 0.1659, 0.927, 0.7479], ["Cl", "2i", 0.2686, 0.8193, 0.0393]], "relaxed_in": "r²SCAN+rVV10", "starting_structure": "a measured one from the Crystallography Open Database"}, "ground_state": {"method": "r²SCAN+rVV10", "program": "dft", "energy_above_hull_meV_per_atom": 159, "magnetic_order": "none"}, "notes_on_the_results": {"notes": ["Electrons, whose edge lies at the zone-boundary point k = (0.5, 0, 0): 2.42 mₑ at 4° from b, 12.6 at 26° from the normal to the bc plane and 68 at 2° from the normal to the ab plane, with a harmonic mean of 5.91. Their density-of-states mass, with all bands and valleys, is 5.62 mₑ. At the edge's own wavevector, the next band lies 0.09 eV higher. Among the states within 0.1 eV of the edge, that vertical distance falls to zero.", "Holes, whose edge lies at the zone-boundary point k = (0.5, 0.5, 0.5): 4.55 mₑ at 3° from b, 27.0 at 18° from the normal to the bc plane and 150 at 6° from the normal to the ab plane, with a harmonic mean of 11.4. Their density-of-states mass, with all bands and valleys, is 9.22 mₑ. At the edge's own wavevector, the next band lies 0.33 eV lower. Among the states within 0.1 eV of the edge, that vertical distance falls to about 0.06 eV."], "on_the_method": {"known_error": "We have no test on crystals of molecules or on bands as narrow as its electrons' and holes', whose masses depend strongly on the functional, and whose real carriers often hop as small polarons."}}, "run_times": {"this_property": ["r²SCAN+rVV10 single point with band energies, 5 runs (69 atoms, 18 k-points): from 24 s (bands at 42 k-points) to 72 s (bands at 320 k-points) on 16 vCPUs (Intel Xeon), summing to 4.8 min.", "BoltzTraP2, band interpolation and Boltzmann transport (69 atoms, 7 bands, 561 irreducible k-points): 5 s on 4 vCPUs (Intel Xeon).", "Together these used 77 vCPU-minutes."]}}